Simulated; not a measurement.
{"formula": "PtCuAg", "space_group": "I4mm", "property": "optical response and colour of a metal", "method": {"name": "r²SCAN", "program": "dft", "known_error": "In our tests on 21 metals, its reflectance near 633 nm missed the measured one by 4 percentage points in the median, but by 19 to 28 in copper, TiN and AuAl₂, and in an earlier test by 38 in VN."}, "notes": ["The spectrum is that of independent particles, without local fields or spin–orbit coupling. The free electrons' damping isn't calculated, but taken as 0.1 eV. The transitions between bands are smeared by 0.1 eV, and their lifetimes, which would smooth peaks and dips, are left out.", "A reflectance is a flat surface's at normal incidence, and the colour is that of its mirror reflection in daylight. They and ε are means over polarisations. The film is free-standing and has that mean ε, and the sunlight is AM1.5G. The sphere is far smaller than the wavelength, and a value for a range is a mean over photon energy. The dip is the lowest clear local minimum from 390 to 750 nm, and its place is only rough.", "r²SCAN puts the filled d bands of Cu and Ag too high, so any transitions from them begin too low, in a true metal by some tenths of an eV.", "The lowest plasmon is taken as the first energy at which ε₁ rises through zero with an ε₂ under 2, or under 5 if that zero is sharp."], "structure": {"cell": {"a": 2.811, "c": 11.101}, "sites": [["Pt", "2a", 0, 0, 0], ["Cu", "2a", 0, 0, 0.3499], ["Ag", "2a", 0, 0, 0.6858]], "relaxed_in": "r²SCAN", "starting_structure": "a calculated one from the Alexandria database"}, "values": {"unscreened_plasma_energy_of_free_electrons_eV": 7.06, "least_unscreened_plasma_energy_over_polarisations_eV": 6.25, "polarisation_of_plasmon_and_onset": "across c", "lowest_plasmon_eV": null, "interband_onset_eV": null, "reflectance_percent": {"450 nm": 56, "550 nm": 64, "633 nm": 61, "650 nm": 60}, "permittivity_at_633_nm": {"ε1": -6.8, "ε2": 20}, "dip_in_reflectance": {"wavelength_nm": 700, "reflectance_percent": 59}, "interband_ε2": {"0.5 eV": 23, "0.75 eV": 25, "1 eV": 20, "1.25 eV": 19, "1.5 eV": 16, "2 eV": 20, "3 eV": 9.5, "5 eV": 5.4}, "plasmonic_quality_−ε1/ε2_at_633_nm": 0.33, "colour_CIELAB": {"L*": 83, "a*": -4, "b*": 6, "C*": 7}, "sunlight_absorbed_by_an_opaque_piece_percent": 32, "daylight_through_a_10_nm_film_percent": 25, "width_of_hyperbolic_range_eV": 0.0, "absorption_of_a_small_sphere_in_water_um2_per_um3": {"400 to 700 nm": 20, "700 to 1350 nm": 5.4}, "mean_interband_ε2_from_800_to_2500_nm": 21}, "ground_state": {"method": "r²SCAN", "program": "dft", "energy_above_hull_meV_per_atom": 74, "magnetic_order": "none"}, "notes_on_the_results": {"notes": ["The free electrons' plasma energy is 7.06 eV (7.4 across c and 6.2 along c). The plasmon is given for light polarised across c, where the crystal conducts best. That polarisation's ε₁ first rises through zero at 6.86 eV, but with an ε₂ of 3.8 that is too damped to count as a plasmon. With such a loss a zero counts only if its width is under a fifth of its energy, and this one's width is 6.73 eV. That polarisation has no plasmon up to 24 eV.", "Up to 8 eV, the mean ε₂ of the transitions between bands has local peaks of 28 at 0.6 eV and 20 at 2.0 eV. For light polarised across c, the ε₂ of the transitions between bands is already over 1 at 0.3 eV, the lowest energy that is looked at, so no onset is given.", "The absorption of a small sphere of it in water has no strong, clear peak between 0.5 and 5 eV, but rises to 81 μm² per μm³ by 5 eV. The sphere's plasmon needs ε₁ near −3.5 and a small ε₂.", "From 6.98 eV to 7.65 eV, ε₁ is negative for one polarisation and positive for another. But to count as hyperbolic it has to be larger in size than ε₂ in both, and no such range is 0.05 eV wide. Within that stretch it comes nearest at 7.44 eV, where ε is −0.21 + 3.3i across c and 0.21 + 3.3i along c."]}, "run_times": {"this_property": ["r²SCAN single point with independent-particle optics (3 atoms, 1,600 k-points, 50 bands, k·p interpolation between the k-points): 97 s on 4 vCPUs (Intel Xeon)."]}}